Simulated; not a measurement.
{"formula": "MgSc2S4", "space_group": "Fd-3m", "property": "point defect", "of": {"defect": "Al on Mg's site"}, "method": {"name": "HSE06 supercell at one k-point, with the atoms held where r²SCAN left them after a search in PBEsol, and corrected for its size", "program": "VASP 6.6.1, with our DFT code for the band gap and the permittivities, and pydefect 0.10.1 for the correction", "known_error": "Twenty donors' levels were 0.13 eV from measured ones on average, but the eight deeper than 0.1 eV were 0.3 off and the worst 1.2."}, "notes": ["Charges from +1 to −1 were calculated, in a supercell of 56 atoms whose images lie 10.7 Å apart. There, at one mean-value k-point, away from Γ, VASP relaxed seven defect structures with PBEsol, and then, with r²SCAN, the best at each charge that the defect held. A relaxation stops, often at its first step in the second functional, once it is predicted to gain under 4 meV more in the first or 8 meV in the second, and that gain is counted. One that runs out of steps may have up to 50 meV left. The size correction (after Kumagai and Oba) uses a static permittivity of 13.9.", "Only the nearest neighbours are listed, so longer bonds may be left out.", "The remaining notes are on the crystal's structure and ground state.", "The gap in r²SCAN is typically 20 to 30% too narrow, by our tests."], "caution": "Some of these results are doubtful; see the notes after them.", "values": {"host_band_gap_eV": 2.63, "stable_charges": [1, 0], "transition_levels": [{"charges": "+1/0", "above_valence_band_eV": 2.59, "below_conduction_band_eV": 0.04, "kind": "shallow donor"}]}, "structure": {"origin_choice": 2, "cell": {"a": 10.663}, "sites": [["Mg", "8a", 0.125, 0.125, 0.125], ["Sc", "16d", 0.5, 0.5, 0.5], ["S", "32e", 0.2577, 0.2577, 0.2577]], "relaxed_in": "r²SCAN", "starting_structure": "a measured one from the Crystallography Open Database"}, "ground_state": {"method": "r²SCAN", "program": "our DFT code", "energy_above_hull_meV_per_atom": 0, "magnetic_order": "none"}, "notes_on_the_results": {"notes": ["VASP then ran HSE06 on three of the defect's structures and on the perfect cell, with the atoms held. Those are the states that were stable in r²SCAN or might become so, and the hybrid hasn't tested any other charge. The valence-band top is the perfect cell's highest level, moved by r²SCAN's step from its k-point to the true top, and the gap of 2.6 eV is HSE06's by our DFT code.", "As the Fermi level rises through the gap, the defect's charge goes from +1 to 0. (+1/0) is shallow: no deeper state of its electron was found, and a hydrogen-like model with a calculated band mass of 0.6 free-electron masses binds it by roughly 0.043 eV. No negative state was found to be stable in the gap (though the crossing (+1/−1) lies only 0.12 eV inside the conduction band).", "Counting from the valence-band top, the study from r²SCAN's energies, in the same gap, has (+1/0) shallow, about 0.043 eV from the conduction-band bottom by a hydrogen-like model.", "At a charge of +1, it has 4 S at 2.30 Å, where Mg had 4 S at 2.45 Å.", "At a charge of −1 the extra electrons spread widely from each of the search's usual starting structures that settled in PBEsol, whose conduction band lies too low. So three distorted starting structures were relaxed again at a k-point where that band lies 0.46 eV higher. None gave a settled structure with those electrons localised in the gap. A DX centre isn't ruled out.", "A shallow level's depth isn't the hybrid's own, since the model takes its mass and permittivity from the study in r²SCAN. HSE06 often makes so wide a gap too narrow, by a few tenths of an eV or, in the widest, by over 2 eV, so levels may lie further from one edge or both than is given, and one just inside the true gap may be missed."]}, "run_times": {"this_property": ["Our DFT code, r²SCAN single point (14 atoms, 3×3×3 k-mesh): 5 s on 4 vCPUs (AMD EPYC).", "Our DFT code, HSE06 single point (14 atoms, 3×3×3 k-mesh): 14 s on 16 vCPUs (AMD EPYC).", "Our DFT code, r²SCAN single point with band energies (14 atoms, 4×4×4 k-mesh, bands at 4 k-points): 10 s on 4 vCPUs (AMD EPYC).", "Our DFT code, r²SCAN DFPT Γ-point phonons, permittivity and Born charges with their ground state (14 atoms, 4×4×4 k-mesh, further k-points of its own for the field's response): 40 s on 16 vCPUs (AMD EPYC).", "pydefect, finite-size charge corrections, 9 runs: 2 to 3 s each on 4 vCPUs, summing to 20 s.", "Its runs, timed or not, include those on the perfect crystal, and the semilocal search for the defect's structures."]}}